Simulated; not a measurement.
{"formula": "BaZr2S4", "space_group": "Cmcm", "property": "orbital make-up of the electronic states", "method": {"name": "r²SCAN, with Löwdin's projections of the states", "program": "our DFT code", "known_error": "In our tests on 61 crystals, our DFT code and VASP agreed within 0.05 eV on a centre and 1 point on a share nine times in ten, but another choice of orbitals often changes a share by 10 to 60% of itself, and typically moves a centre by 0.1 eV, or by 0.3 for an early metal's d and 0.7 for a metal's p."}, "notes": ["Our DFT code projects the states on free atoms' orbitals, made orthogonal by Löwdin's method, and our own script averages over energy, so counts and shares are approximate.", "A shell's centre is the mean energy of the middle 80% of its filled states, over all its element's atoms, and its marks are the means around their 10% and 90% points. Its count includes its share of the bonds, so a formally empty shell has one too.", "Energies are from the Fermi level, and states are counted down to −17 eV. A shell may have gaps between its marks, so its centre is a mean and needn't be a level. Weight in a distant band can pull a mark far out, and the centre too.", "Densities of states are of both spins, and are converged to about 5%, except beside narrow peaks and in dips. Those at the Fermi level are averaged over about 0.1 eV, so beside a steep edge they take in its tail.", "The rest of the states lies in shells that aren't named, such as most elements' outer s, or in no orbital, as between the atoms. Most metals' empty p shells aren't projected on, so their neighbours' counts and shares take in part of that weight.", "The empty d shell of Ba is projected on for the shares, and not for the counts.", "The d shell of Ba is wide enough to take in part of the neighbours' states, so its weight at the Fermi level can be too high.", "These states are calculated without spin–orbit coupling, which would split Ba 5p."], "structure": {"cell": {"a": 3.92, "b": 12.433, "c": 13.018}, "sites": [["Ba", "4c", 0, 0.1167, 0.25], ["Zr", "8f", 0, 0.3782, 0.0594], ["S", "4a", 0, 0, 0], ["S", "4c", 0, 0.4241, 0.25], ["S", "8f", 0, 0.2621, 0.6056]], "relaxed_in": "r²SCAN", "starting_structure": "a calculated one from the Alexandria database"}, "values": {"filled_shells": {"Ba 5p": {"electrons_per_atom": 6.0, "centre_eV": -13.92, "lower_mark_eV": -15.0, "upper_mark_eV": -12.7}, "Zr 4d": {"electrons_per_atom": 2.9, "centre_eV": null, "lower_mark_eV": null, "upper_mark_eV": -0.4}, "S 3p": {"electrons_per_atom": 4.8, "centre_eV": -4.46, "lower_mark_eV": -6.1, "upper_mark_eV": -2.9}}, "states_at_the_fermi_level_per_eV_per_atom": 0.31, "mean_states_per_eV_per_atom_in_ranges_from_the_fermi_level": {"−1.5 to 0 eV": 0.18, "−0.3 to 0 eV": 0.26, "0 to 0.3 eV": 0.51, "0 to 1.5 eV": 0.67}, "shares_at_the_fermi_level_percent": {"Zr 4d": 79, "S 3p": 11, "Ba 5d": 2, "the rest": 7}, "states_at_the_fermi_level_per_eV_per_atom_of_its_element": {"Ba 5d": 0.053, "Zr 4d": 0.86, "S 3p": 0.062}}, "ground_state": {"method": "r²SCAN", "program": "our DFT code", "energy_above_hull_meV_per_atom": 67, "magnetic_order": "none"}, "notes_on_the_results": {"notes": ["Part of Zr 4d lies far down, among the s bands, which pull its lower mark down to −10.3 eV, and can pull its centre too, which comes out at −4.03 eV, so neither is given as a value.", "Within 1.5 eV of the Fermi level the density of states, per eV and atom and averaged over about 0.1 eV, is highest (1.08) at the upper end of that range. Within 1.5 eV of the Fermi level it is lowest (0.093) at −0.85 eV."]}, "run_times": {"this_property": ["Our DFT code, r²SCAN single point with density of states, 2 runs (14 atoms, 300 k-points, 1,620-point k-mesh for the density of states): 51 to 58 s each on 16 vCPUs.", "Of these, the runs added for the analysis of the shells (methods run: r²SCAN) used 14 vCPU-minutes.", "Of these, the runs added for the analysis of the Fermi level (methods run: r²SCAN) used 15 vCPU-minutes.", "A calculation may also rest on runs that weren't added for it."]}}